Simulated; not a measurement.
{"formula": "CsNaTcBr6", "space_group": "P-31c", "property": "effective masses", "method": {"name": "r²SCAN+rVV10 without spin–orbit coupling or phonons, as the bare bands' conductivity masses, averaged over each edge's carriers at 300 K", "program": "The DFT code and BoltzTraP2 26.3.1"}, "notes": ["A carrier's mass is the harmonic mean over directions.", "The distance to the next band is the least at one k-point, among the states within 0.1 eV of the edge.", "The masses are averaged over magnetic domains.", "The moments are held in their order, which a real crystal may have lost at 300 K. Another order, even of nearly the same energy, can halve or double a heavy mass.", "Values are capped at 50 mₑ. A heavier mass is only rough, and the interpolation's noise can make it far too light.", "The remaining notes are on the crystal's structure and ground state.", "Without a U, the gap in r²SCAN+rVV10 of a compound with moments on an open d shell can be several times too narrow.", "r²SCAN+rVV10 can choose the wrong magnetic order, or give one to a crystal that really has none."], "caution": "Some of these results are doubtful; see the notes after them.", "structure": {"cell": {"a": 7.093, "c": 15.638}, "sites": [["Cs", "2b", 0, 0, 0], ["Na", "2c", "1/3", "2/3", 0.25], ["Tc", "2d", "2/3", "1/3", 0.25], ["Br", "12i", 0.0398, 0.3832, 0.6558]], "relaxed_in": "r²SCAN+rVV10", "starting_structure": "a calculated one from the Alexandria database"}, "values": {"electron_mass_mₑ": 13, "electron_masses_by_direction_mₑ": {"in the ab plane": 9.0, "along c": "over 50"}, "electron_density_of_states_mass_mₑ": 12, "effective_density_of_conduction_states_at_300_K_per_cm3": 9.8e+20, "distance_to_the_next_conduction_band_of_its_spin_eV": 0.0, "hole_mass_mₑ": 11, "hole_masses_by_direction_mₑ": {"in the ab plane": 9.9, "along c": 12}, "hole_density_of_states_mass_mₑ": 6.9, "effective_density_of_valence_states_at_300_K_per_cm3": 4.5e+20, "distance_to_the_next_valence_band_of_its_spin_eV": 0.0}, "ground_state": {"method": "r²SCAN+rVV10", "program": "dft", "energy_above_hull_meV_per_atom": 77, "magnetic_order": "antiferromagnetic"}, "notes_on_the_results": {"notes": ["Electrons: 8.96 mₑ in the ab plane and 76 along c, with a harmonic mean of 12.7. Their density-of-states mass, with all bands and valleys, is 11.5 mₑ. At the edge's own wavevector, the next band of its spin lies 0.01 eV higher. Among the states within 0.1 eV of the edge, that vertical distance falls to zero.", "The magnetic cell is twice as large as the crystal's primitive cell. That folds the bands, so the next band can be the same one, brought from another wavevector."], "on_the_method": {"known_error": "We have no test on magnets or on bands as narrow as its electrons' and holes', whose masses depend strongly on the functional, and whose real carriers often hop as small polarons."}}, "run_times": {"this_property": ["r²SCAN+rVV10 single point with band energies, 7 runs (36 atoms, 54 k-points, spin-polarised): from 73 s (bands at 1 k-point) to 7.9 min (bands at 160 k-points) on 16 vCPUs (Intel Xeon), summing to 33 min.", "BoltzTraP2, band interpolation and Boltzmann transport (36 atoms, 52 bands, 80 irreducible k-points): 5 s on 4 vCPUs (AMD EPYC).", "Together these used 8.8 vCPU-hours."]}}